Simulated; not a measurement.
{"series": "Ions by the loss of X from CI2X2, in the gas", "what_changes": "the ligand X", "about": "These values are gathered from the members' own records, and the series may have further members that aren't given here. A pair of members is compared in the methods that have both. The methods disagree on it if two put it in opposite orders, each by more than any stated margin, and it's otherwise too close to tell if one is within that margin. Signs are counted likewise. A percentage is null where the mean size is within the margin. Agreement between methods doesn't show that they're right.", "quantities": [{"quantity": "the threshold at 0 K of dissociative attachment, with the electron on what is lost, in eV", "methods_and_checks": ["A threshold is the least energy that an electron has to bring for the parts at rest, with no barrier or resonance calculated, and a negative one means that the step gives out energy. Single points in PySCF, in a triple-zeta basis with diffuse functions (quadruple zeta for CCSD(T)), on ωB97X-D3(BJ) structures, with a shared spin–orbit shift and, unless the value is vertical, zero-point energy. A member may never have been made. Each ion has the lowest form that any start reached. Other isomers weren't searched for, and may lie lower. Thresholds of attachment aren't checked against measurements."], "members": [{"member": "e⁻ + CH2I2 → CHI2 + H⁻ (X = H)", "ωB97M-V": 3.34, "PBE0-D3(BJ)": 3.34, "r²SCAN-D4": 3.18, "B2GP-PLYP-D3(BJ)": 3.51, "CCSD(T)": 3.35}, {"member": "e⁻ + CF2I2 → CFI2 + F⁻ (X = F)", "ωB97M-V": 1.45, "PBE0-D3(BJ)": 1.36, "r²SCAN-D4": 1.31, "B2GP-PLYP-D3(BJ)": 1.26, "CCSD(T)": 1.34}, {"member": "e⁻ + CCl2I2 → CClI2 + Cl⁻ (X = Cl)", "ωB97M-V": -0.71, "PBE0-D3(BJ)": -0.79, "r²SCAN-D4": -0.93, "B2GP-PLYP-D3(BJ)": -0.72, "CCSD(T)": -0.71}, {"member": "e⁻ + CBr2I2 → CBrI2 + Br⁻ (X = Br)", "ωB97M-V": -1.06, "PBE0-D3(BJ)": -1.15, "r²SCAN-D4": -1.3, "B2GP-PLYP-D3(BJ)": -1.02, "CCSD(T)": -1.08}], "agreement": {"margin": 0.05, "all methods": {"on_each_member's_sign": {"agree": 4, "disagree": 0}, "on_each_pair's_order": {"agree": 6, "disagree": 0}}, "PBE0-D3(BJ) against ωB97M-V": {"on_each_member's_sign": {"agree": 4, "disagree": 0}, "on_each_pair's_order": {"agree": 6, "disagree": 0}, "mean_difference": -0.065, "mean_absolute_difference_as_percent_of_the_mean_size": 4.0, "mean_absolute_difference_in_changes_between_members_as_percent_of_their_mean_size": 1.8}, "r²SCAN-D4 against ωB97M-V": {"on_each_member's_sign": {"agree": 4, "disagree": 0}, "on_each_pair's_order": {"agree": 6, "disagree": 0}, "mean_difference": -0.19, "mean_absolute_difference_as_percent_of_the_mean_size": 11.6, "mean_absolute_difference_in_changes_between_members_as_percent_of_their_mean_size": 2.3}, "B2GP-PLYP-D3(BJ) against ωB97M-V": {"on_each_member's_sign": {"agree": 4, "disagree": 0}, "on_each_pair's_order": {"agree": 6, "disagree": 0}, "mean_difference": 0.0025, "mean_absolute_difference_as_percent_of_the_mean_size": 6.2, "mean_absolute_difference_in_changes_between_members_as_percent_of_their_mean_size": 7.4}, "CCSD(T) against ωB97M-V": {"on_each_member's_sign": {"agree": 4, "disagree": 0}, "on_each_pair's_order": {"agree": 6, "disagree": 0}, "mean_difference": -0.03, "mean_absolute_difference_as_percent_of_the_mean_size": 2.1, "mean_absolute_difference_in_changes_between_members_as_percent_of_their_mean_size": 2.5}}}, {"quantity": "the threshold at 0 K of dissociative ionisation, in eV", "methods_and_checks": ["A threshold is the least energy that an electron has to bring for the parts at rest, with no barrier or resonance calculated, and a negative one means that the step gives out energy. Single points in PySCF, in a triple-zeta basis with diffuse functions (quadruple zeta for CCSD(T)), on ωB97X-D3(BJ) structures, with a shared spin–orbit shift and, unless the value is vertical, zero-point energy. A member may never have been made. Each ion has the lowest form that any start reached. Other isomers weren't searched for, and may lie lower. The check that follows covers only the members that are marked as within it. On 16 measured thresholds of dissociative ionisation (of halomethanes, three hydrides and three carbonyls), ωB97M-V is off by a mean of 0.25 eV (2.1%), which passes the limit of 3% that was set beforehand, as do its trends."], "members": [{"member": "e⁻ + CH2I2 → CHI2⁺ + H + 2 e⁻ (X = H)", "note": "It's within the check.", "ωB97M-V": 11.92, "PBE0-D3(BJ)": 11.75, "r²SCAN-D4": 11.66, "B2GP-PLYP-D3(BJ)": 11.7, "CCSD(T)": 11.81}, {"member": "e⁻ + CF2I2 → CFI2⁺ + F + 2 e⁻ (X = F)", "note": "It's within the check.", "ωB97M-V": 12.43, "PBE0-D3(BJ)": 12.28, "r²SCAN-D4": 12.28, "B2GP-PLYP-D3(BJ)": 12.21, "CCSD(T)": 12.33}, {"member": "e⁻ + CCl2I2 → CClI2⁺ + Cl + 2 e⁻ (X = Cl)", "note": "It's within the check.", "ωB97M-V": 10.52, "PBE0-D3(BJ)": 10.38, "r²SCAN-D4": 10.23, "B2GP-PLYP-D3(BJ)": 10.31, "CCSD(T)": 10.42}, {"member": "e⁻ + CBr2I2 → CBrI2⁺ + Br + 2 e⁻ (X = Br)", "note": "It's within the check.", "ωB97M-V": 9.77, "PBE0-D3(BJ)": 9.7, "r²SCAN-D4": 9.56, "B2GP-PLYP-D3(BJ)": 9.68, "CCSD(T)": 9.75}], "agreement": {"margin": 0.05, "all methods": {"on_each_member's_sign": {"agree": 4, "disagree": 0}, "on_each_pair's_order": {"agree": 6, "disagree": 0}}, "PBE0-D3(BJ) against ωB97M-V": {"on_each_member's_sign": {"agree": 4, "disagree": 0}, "on_each_pair's_order": {"agree": 6, "disagree": 0}, "mean_difference": -0.132, "mean_absolute_difference_as_percent_of_the_mean_size": 1.2, "mean_absolute_difference_in_changes_between_members_as_percent_of_their_mean_size": 3.3}, "r²SCAN-D4 against ωB97M-V": {"on_each_member's_sign": {"agree": 4, "disagree": 0}, "on_each_pair's_order": {"agree": 6, "disagree": 0}, "mean_difference": -0.227, "mean_absolute_difference_as_percent_of_the_mean_size": 2.0, "mean_absolute_difference_in_changes_between_members_as_percent_of_their_mean_size": 5.0}, "B2GP-PLYP-D3(BJ) against ωB97M-V": {"on_each_member's_sign": {"agree": 4, "disagree": 0}, "on_each_pair's_order": {"agree": 6, "disagree": 0}, "mean_difference": -0.185, "mean_absolute_difference_as_percent_of_the_mean_size": 1.7, "mean_absolute_difference_in_changes_between_members_as_percent_of_their_mean_size": 4.3}, "CCSD(T) against ωB97M-V": {"on_each_member's_sign": {"agree": 4, "disagree": 0}, "on_each_pair's_order": {"agree": 6, "disagree": 0}, "mean_difference": -0.0825, "mean_absolute_difference_as_percent_of_the_mean_size": 0.7, "mean_absolute_difference_in_changes_between_members_as_percent_of_their_mean_size": 2.9}}}, {"quantity": "the threshold at 0 K of dissociative attachment, with the electron on what remains, in eV", "methods_and_checks": ["A threshold is the least energy that an electron has to bring for the parts at rest, with no barrier or resonance calculated, and a negative one means that the step gives out energy. Single points in PySCF, in a triple-zeta basis with diffuse functions (quadruple zeta for CCSD(T)), on ωB97X-D3(BJ) structures, with a shared spin–orbit shift and, unless the value is vertical, zero-point energy. A member may never have been made. Each ion has the lowest form that any start reached. Other isomers weren't searched for, and may lie lower. Thresholds of attachment aren't checked against measurements."], "members": [{"member": "e⁻ + CH2I2 → CHI2⁻ + H (X = H)", "ωB97M-V": 2.21, "PBE0-D3(BJ)": 2.15, "r²SCAN-D4": 2.06, "B2GP-PLYP-D3(BJ)": 2.18, "CCSD(T)": 2.14}, {"member": "e⁻ + CF2I2 → CFI2⁻ + F (X = F)", "ωB97M-V": 2.31, "PBE0-D3(BJ)": 2.22, "r²SCAN-D4": 2.12, "B2GP-PLYP-D3(BJ)": 2.2, "CCSD(T)": 2.17}, {"member": "e⁻ + CCl2I2 → CClI2⁻ + Cl (X = Cl)", "ωB97M-V": 0.6, "PBE0-D3(BJ)": 0.55, "r²SCAN-D4": 0.36, "B2GP-PLYP-D3(BJ)": 0.53, "CCSD(T)": 0.45}, {"member": "e⁻ + CBr2I2 → CBrI2⁻ + Br (X = Br)", "ωB97M-V": -0.18, "PBE0-D3(BJ)": -0.16, "r²SCAN-D4": -0.35, "B2GP-PLYP-D3(BJ)": -0.12, "CCSD(T)": -0.26}], "agreement": {"margin": 0.05, "all methods": {"on_each_member's_sign": {"agree": 4, "disagree": 0}, "on_each_pair's_order": {"agree": 5, "disagree": 0, "too_close_to_tell": 1}}, "PBE0-D3(BJ) against ωB97M-V": {"on_each_member's_sign": {"agree": 4, "disagree": 0}, "on_each_pair's_order": {"agree": 6, "disagree": 0}, "mean_difference": -0.045, "mean_absolute_difference_as_percent_of_the_mean_size": 4.2, "mean_absolute_difference_in_changes_between_members_as_percent_of_their_mean_size": 3.7}, "r²SCAN-D4 against ωB97M-V": {"on_each_member's_sign": {"agree": 4, "disagree": 0}, "on_each_pair's_order": {"agree": 6, "disagree": 0}, "mean_difference": -0.187, "mean_absolute_difference_as_percent_of_the_mean_size": 14.2, "mean_absolute_difference_in_changes_between_members_as_percent_of_their_mean_size": 3.2}, "B2GP-PLYP-D3(BJ) against ωB97M-V": {"on_each_member's_sign": {"agree": 4, "disagree": 0}, "on_each_pair's_order": {"agree": 5, "disagree": 0, "too_close_to_tell": 1}, "mean_difference": -0.0375, "mean_absolute_difference_as_percent_of_the_mean_size": 5.1, "mean_absolute_difference_in_changes_between_members_as_percent_of_their_mean_size": 6.1}, "CCSD(T) against ωB97M-V": {"on_each_member's_sign": {"agree": 4, "disagree": 0}, "on_each_pair's_order": {"agree": 5, "disagree": 0, "too_close_to_tell": 1}, "mean_difference": -0.11, "mean_absolute_difference_as_percent_of_the_mean_size": 8.3, "mean_absolute_difference_in_changes_between_members_as_percent_of_their_mean_size": 3.3}}}]}